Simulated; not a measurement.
{"formula": "BaAs2Te4", "space_group": "Fdd2", "property": "refractive index and optical absorption", "method": {"name": "r²SCAN+rVV10 by independent particles, moved to HSE06's gap, without excitons, local fields, phonons or spin–orbit coupling", "program": "dft", "known_error": "In our tests on 54 crystals with direct gaps over 1.2 eV, it missed the refractive index measured below the gap by 3% on average, while Abbe numbers were about a quarter too high, and absorption near the edge was often only half the measured."}, "notes": ["If p, d or f levels of Te form a band edge, spin–orbit coupling mixes them, which can brighten a weak or forbidden transition, though not one that parity forbids.", "Coordinates of k are in the reciprocal axes of the conventional cell."], "caution": "Some of these results are doubtful; see the notes after them.", "structure": {"cell": {"a": 12.512, "b": 23.564, "c": 6.306}, "sites": [["Ba", "8a", 0, 0, 0], ["As", "16b", 0.1534, 0.0809, 0.592], ["Te", "16b", 0.0917, 0.1272, 0.2281], ["Te", "16b", 0.0878, 0.2235, 0.7593]], "relaxed_in": "r²SCAN+rVV10", "starting_structure": "a calculated one from the Alexandria database"}, "values": {"refractive_index_at_long_wavelengths": 3.58, "electronic_permittivity": 12.8, "refractive_index_at_589_nm": 4.27, "refractive_index_at_589_nm_by_polarisation": {"along a": 4.04, "along b": 5.08, "along c": 3.61}, "birefringence_at_long_wavelengths": 0.371, "birefringence_at_589_nm": 1.472, "abbe_number": null, "onset_of_direct_absorption_at_1_per_μm_eV": 1.15, "onset_above_band_gap_eV": 0.32, "onset_of_direct_absorption_at_10_per_μm_eV": 1.62, "direct_absorption_at_589_nm_per_μm": 27, "efficiency_of_an_ideal_solar_cell_0.5_μm_thick_by_direct_absorption_percent": 20.9}, "ground_state": {"method": "r²SCAN+rVV10", "program": "dft", "energy_above_hull_meV_per_atom": 87, "magnetic_order": "none"}, "notes_on_the_results": {"notes": ["Every transition is moved up by 0.36 eV, which makes the least direct gap 1.15 eV, as in HSE06. The band gap in HSE06 is 0.83 eV, and without phonons nothing is absorbed between the two.", "The transition across r²SCAN+rVV10's least direct gap, at the zone-boundary point k = (0.5, 0.5, 0.5), is weak: its Kane energy 2|p|²/m is 0.31 eV, as a mean over polarisations (0.78 along a, 0.05 along b and 0.11 along c). The first transition at that point whose mean Kane energy is 1 eV or more lies 1.53 eV higher.", "The polarisations' onsets lie close together: their spread, from where one reaches 1 per μm to where all do, is 0.05 eV.", "Up to 8 eV, the mean ε₂, smoothed by 0.1 eV, has a peak of 15 at 2.4 eV.", "Light of 589 nm lies above the direct gap, so the index there is the real part of a complex one, which we haven't tested and which can change fast with the wavelength. The mean index doesn't rise from 656 nm to 486, where it is 4.33 and 3.77, so it has no Abbe number.", "Sunlight (AM1.5G) offers 52.8 mA/cm² above the band gap of 0.83 eV, of which a film 500 nm thick on a mirror, with no reflection at its front, absorbs 42.0 by direct transitions. With only the radiative loss of a perfect absorber with that gap, a film's efficiency would be 20.9%.", "Spin–orbit coupling, which is left out, narrows the least direct gap by 0.07 eV, and may move the onsets by as much.", "The onsets share the error of HSE06's gap. In our tests on 27 semiconductors to which it gave under 1 eV, HSE06 missed the measured gap by 0.2 eV on average.", "The remaining notes are on the crystal's structure and ground state.", "The crystal's relaxation moved far from the starting structure.", "In r²SCAN+rVV10, a gap as narrow as this crystal's is often half the real one, or less."]}, "run_times": {"this_property": ["HSE06 single point with band energies (14 atoms, 75 k-points, bands at 7 k-points): 2.2 min on 32 vCPUs (Intel Xeon).", "r²SCAN+rVV10 single point with independent-particle optics (14 atoms, 81 k-points, 194 bands, k·p interpolation between the k-points): 3.1 min on 4 vCPUs (Intel Xeon).", "r²SCAN+rVV10 single point with independent-particle optics (14 atoms, 81 k-points, 1 k-point for the optics, 34 empty bands): 2.1 min on 4 vCPUs (Intel Xeon).", "Together these used 90 vCPU-minutes."]}}